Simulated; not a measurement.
{"formula": "PdCu3", "space_group": "Pm-3m", "property": "surface energy and work function", "of": {"face": "(1 1 0)", "termination": "half a plane of Cu, with PdCu at 1.30 Å beneath it as cut"}, "method": {"name": "r²SCAN on a slab", "program": "dft", "known_error": "In our r²SCAN tests, work functions were 0.2 eV too low on average and up to 0.7 (37 faces of 16 crystals), and five elements' mean surface energies within 21% of measurement; compounds' are untested."}, "notes": ["The surface stress is rough: in our test on one face of a metal, it went from 0.8 to 1.9 N/m with the mesh and the thickness.", "The cut leaves half of one plane on each side, and a face that ends in a whole plane can have very different values.", "The cut breaks 31.5 Cu–Cu (2.60 Å) and 31.5 Pd–Cu (2.60 Å) bonds per nm², for the two new faces together.", "The slab is bare and stoichiometric. A learned potential (PET-OMat) chose its cut and starting positions, from which r²SCAN relaxed it. A reconstruction may have been missed, and no other thickness was tried."], "values": {"surface_energy_J_per_m2": 1.81, "work_function_eV": 4.68, "tensile_surface_stress_averaged_over_directions_N_per_m": 1.6, "outer_atoms_move_out_from_slab_middle_A": {"Cu": -0.2}}, "structure": {"cell": {"a": 3.673}, "sites": [["Pd", "1a", 0, 0, 0], ["Cu", "3c", 0, 0.5, 0.5]], "relaxed_in": "r²SCAN", "starting_structure": "a measured one from the Crystallography Open Database", "slab": {"atoms": 48, "thickness_A": 15.6, "surface_cell": {"a": 5.19, "b": 7.35, "gamma": 90.0}}}, "ground_state": {"method": "r²SCAN", "program": "dft", "energy_above_hull_meV_per_atom": 0, "magnetic_order": "none"}, "notes_on_the_results": {"notes": ["Another cut of this face gives 1.78 J/m², as the mean of its two sides."]}, "run_times": {"this_property": ["The learned potential PET-OMat, first guess at the structure, which DFT may not use (4 atoms): 10 s on 4 vCPUs (AMD EPYC).", "The learned potential PET-OMat, screening and relaxations of candidate slabs, 3 runs (at most 112 atoms): from 25 s (1 face) to 88 s (8 faces) on 16 vCPUs (AMD EPYC), summing to 2.7 min.", "r²SCAN relaxation in a fixed cell, 4 runs (cell with vacuum, 4 steps): from 51 s (16 atoms, 100 k-points) to 5.4 min (48 atoms, 35 k-points) on 16 vCPUs, summing to 10 min.", "r²SCAN single point, 3 runs (cell with vacuum): from 20 s (28 atoms, 121 k-points) to 2.2 min (48 atoms, 88 k-points) on 16 vCPUs (AMD EPYC), summing to 3.5 min.", "r²SCAN single point, 5 runs: from 21 s (4 atoms, 4,050 k-points) to 1.9 min (16 atoms, 225 k-points, cell with vacuum) on 4 vCPUs, summing to 5.6 min.", "Together these used 4.8 vCPU-hours.", "These runs were for 4 cuts of its faces together."]}}